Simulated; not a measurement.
{"formula": "Y11Co4Al9", "space_group": "Cmmm", "property": "magnetic ground state among collinear orders", "method": {"name": "r²SCAN", "program": "dft", "known_error": "On metals of V to Ni other than oxides and halides in our tests, it told rightly whether a magnet has a net moment or is an antiferromagnet in 82 of 96, made strong magnets' net moments 14% too large on average, and gave moments to 13 of 22 that have no magnetic order. Its competing phases and elements may have used any of our builds. Put on one zero, their energies agreed within 0.13 meV per atom in nine of ten, but about one magnetic run in fifty ended in another state."}, "notes": ["The moments are spins alone, and a site's is that within a sphere whose radius is about 0.4 of its atom's shortest bond.", "A label such as Y2 counts that element's sites, in the structure's order.", "r²SCAN puts the magnetic metals Cr, Fe and Co too low in energy beside many of their compounds, so one that has been made can seem unstable, most of all where that element is among its competing phases.", "Plain r²SCAN's moments in the antiferromagnetic metals that we tested were about right where the measured ones are large, but 1 to 2 μB too high where those are about 2 μB or less. Plain r²SCAN also gives moments, small or large, to many metals that have no magnetic order."], "caution": "Some of these results are doubtful; see the notes after them.", "values": {"magnetic_order": "antiferromagnetic", "kind_of_order_is_decided_in_this_method": false, "net_moment_μB_per_formula_unit": 0.0, "site_moments_μB": {"Y2": [0.13, -0.13], "Y5": [0.1, -0.1], "Co": [1.09, -1.09]}, "list_of_orders": [{"order": "spins opposed in none of the Co–Co pairs at 3.56 Å, none at 4.25 Å, none at 4.32 Å and all at 6.76 Å", "energy_meV_per_magnetic_atom": -4.4}, {"order": "the ground state's order (spins opposed in none of the Co–Co pairs at 3.56 Å, none at 4.25 Å, all at 4.32 Å and all at 6.76 Å)", "energy_meV_per_magnetic_atom": -3.5}, {"order": "spins opposed in none of the Co–Co pairs at 3.56 Å, none at 4.25 Å, all at 4.32 Å and none at 6.76 Å", "energy_meV_per_magnetic_atom": -2.4}, {"order": "parallel spins", "energy_meV_per_magnetic_atom": 0}, {"order": "spins opposed in all of the Co–Co pairs at 3.56 Å, all at 4.25 Å, all at 4.32 Å and all at 6.76 Å (0.8 μB on Co)", "energy_meV_per_magnetic_atom": 81}]}, "structure": {"cell": {"a": 13.981, "b": 20.946, "c": 3.55}, "sites": [["Y", "2a", 0, 0, 0], ["Y", "4g", 0.3101, 0, 0], ["Y", "4i", 0, 0.165, 0], ["Y", "4i", 0, 0.3756, 0], ["Y", "8p", 0.2419, 0.1712, 0], ["Co", "8q", 0.1568, 0.3983, 0.5], ["Al", "2c", 0.5, 0, 0.5], ["Al", "8q", 0.0995, 0.2701, 0.5], ["Al", "8q", 0.1531, 0.068, 0.5]], "relaxed_in": "r²SCAN", "starting_structure": "a calculated one from the Alexandria database"}, "ground_state": {"method": "r²SCAN", "program": "dft", "energy_above_hull_meV_per_atom": 23}, "notes_on_the_results": {"notes": ["By their coarse meshes of k-points, the list's energies can be several meV off.", "The magnetic order is undecided, since the lowest states are too close to rank with confidence. One of them has a net moment of 0.9 μB per formula unit, and the values are for another. Spins are parallel out to 4.26 Å, and opposed in all of the Co–Co pairs at 4.38 Å and in none at 5.54 Å. The spins form alternating (100) layers, 2.6 to 4.4 Å apart.", "This is the lowest state found from 19 collinear starts. The list's distances and energies, per Co, are from rougher runs with fewer k-points, on the structure relaxed from parallel spins. With the two compared states relaxed and with the full k-points, this state lies 2.2 meV per Co below parallel spins. The order that is lowest in the list has no final run to set against this one, so the pattern of the opposed spins is in doubt. The list leaves out further states, from +0.7 up."]}}